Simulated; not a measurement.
{"formula": "RbGaH2", "space_group": "Pnma", "property": "electronic permittivity and Born charges", "method": {"name": "HSE06 perturbation theory, with the ions held, on the structure from r²SCAN", "program": "dft", "known_error": "In our tests of HSE06 on 19 crystals without moments, the electronic permittivity was typically 2% from the measured one, and at worst 35% too low."}, "notes": ["The indices and the reflectance, at normal incidence, hold well below the gap and above the vibrations, and the polarisability is by Clausius and Mossotti's relation. A single permittivity is a mean over directions, and the single index and the reflectance follow from the mean electronic permittivity. The principal indices are listed lowest first, and the birefringence is their spread.", "Tensors have x along a and y in the plane of a and b, and a Born tensor is that of the atom at its site's listed position, with a row for each direction of the field. An element's sites are numbered in the structure's order.", "The structure's stability wasn't tested in HSE06.", "The remaining notes are on the crystal's structure and ground state.", "The gap in r²SCAN is typically 20 to 30% too narrow, by our tests."], "caution": "Some of these results are doubtful; see the notes after them.", "structure": {"cell": {"a": 7.464, "b": 4.488, "c": 9.462}, "sites": [["Rb", "4c", 0.1235, 0.25, 0.1746], ["Ga", "4c", 0.0629, 0.25, 0.5342], ["H", "4c", 0.1003, 0.25, 0.7057], ["H", "4c", 0.2757, 0.25, 0.4821]], "relaxed_in": "r²SCAN", "starting_structure": "a measured one, of the deuterated compound, from the Crystallography Open Database"}, "values": {"electronic_permittivity": 4.57, "refractive_index": 2.14, "principal_refractive_indices": [1.823, 1.852, 2.638], "birefringence": 0.815, "reflectance_below_the_gap": 0.132, "electronic_polarisability_Å3_per_formula_unit": 10.3, "electronic_permittivity_tensor": [[3.43, 0, 0], [0, 6.96, 0], [0, 0, 3.32]], "born_charges_e": [{"site": "Rb", "mean": 1.14, "tensor": [[1.19, 0, -0.24], [0, 1.0, 0], [-0.29, 0, 1.24]]}, {"site": "Ga", "mean": 0.5, "tensor": [[0.63, 0, 0.04], [0, 0.39, 0], [0.03, 0, 0.47]]}, {"site": "H1", "mean": -0.8, "tensor": [[-0.53, 0, -0.14], [0, -0.73, 0], [-0.19, 0, -1.14]]}, {"site": "H2", "mean": -0.84, "tensor": [[-1.29, 0, 0.16], [0, -0.66, 0], [0.17, 0, -0.58]]}]}, "ground_state": {"method": "r²SCAN", "program": "dft", "energy_above_hull_meV_per_atom": 0, "magnetic_order": "none"}, "notes_on_the_results": {"notes": ["Those differ slightly, which adds to the error of any difference between the runs, and can by itself fail a check.", "The field's first k-mesh was too coarse, so HSE06's response is from a finer one."]}, "run_times": {"this_property": ["HSE06 single point (16 atoms, 16 k-points): 8 s on 16 vCPUs (AMD EPYC).", "HSE06 DFPT permittivity and Born charges with their ground state (16 atoms, 16 k-points): 12 min on 16 vCPUs (AMD EPYC).", "r²SCAN DFPT permittivity and Born charges with their ground state (16 atoms, 16 k-points): 21 s on 16 vCPUs (AMD EPYC).", "r²SCAN DFPT permittivity and Born charges with their ground state (16 atoms, 54 k-points, 588-point k-mesh for the density and further k-points of its own for the field's response): 2.4 min on 16 vCPUs (AMD EPYC).", "HSE06 DFPT permittivity and Born charges with their ground state (16 atoms, 72 k-points, further k-points of its own for the field's response): 8.6 min on 32 vCPUs (AMD EPYC).", "Together these used 8.4 vCPU-hours."]}}